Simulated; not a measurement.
{"formula": "Sr2Ir3Sn", "space_group": "R-3m", "property": "electric field gradients and quadrupole couplings", "method": {"name": "r²SCAN", "program": "dft", "known_error": "These runs use's own PAW data, which differ from the ground state's."}, "notes": ["The gradients are for atoms at rest. Vzz is the tensor's principal value of largest size. A coupling is the size of eQVzz/h, for the isotope's tabulated quadrupole moment Q (Stone, IAEA, INDC(NDS)-0833, 2021).", "Spin–orbit coupling is left out, which can move the gradients at and beside Ir and Sn. In our tests it moved some heavy elements' by next to nothing, and Bi's in Bi₂Se₃ by over half."], "caution": "Some of these results are doubtful; see the notes after them.", "structure": {"cell": {"a": 5.708, "c": 13.059}, "sites": [["Sr", "6c", 0, 0, 0.3769], ["Ir", "9d", 0.5, 0, 0.5], ["Sn", "3a", 0, 0, 0]], "relaxed_in": "r²SCAN", "starting_structure": "a calculated one from the Alexandria database"}, "values": {"sites": {"Sr": {"Vzz_1e21_V_per_m2": -0.56, "asymmetry": 0.0, "isotope": "87Sr", "quadrupole_coupling_size_MHz": 4.14, "highest_NQR_line_MHz": 0.689}, "Ir": {"Vzz_1e21_V_per_m2": -18.1, "asymmetry": 0.05, "Vzz_axis": "at 38° to its shortest bond (to Sn)", "isotope": "191Ir", "quadrupole_coupling_size_MHz": 358, "highest_NQR_line_MHz": 179}, "Sn": {"Vzz_1e21_V_per_m2": -8.12, "asymmetry": 0.0}}}, "ground_state": {"method": "r²SCAN", "program": "dft", "energy_above_hull_meV_per_atom": 110, "magnetic_order": "none"}, "notes_on_the_results": {"notes": ["Among the atoms of Ir, Vzz lies along 3 different directions.", "By Löwdin's projections in the DFT code, Ir's d orbitals hold 8.14 electrons, and dxy + dx²−y² − (dxz + dyz)/2 − dz² is +0.27, with z along the axis of Vzz. These counts move charge from anions to cations, so they compare only between sites with like neighbours, and to about 0.03 electron. A positive imbalance makes Vzz more positive, but uneven p orbitals, which aren't counted, often outweigh it.", "The gradient at Ir is less sure than the known error says.", "At Sr and Sn, a coarser mesh of k-points may change the gradient by up to a quarter, or by 0.04 × 10²¹ V/m² where it is small.", "The remaining notes are on the crystal's structure and ground state.", "Spin–orbit coupling takes the ground state's density of states at the Fermi level from 0.61 to 0.92 per eV per atom. So large a change may come from a sharp peak, and is then unreliable."]}, "run_times": {"this_property": ["r²SCAN single point with electric field gradients (6 atoms, 15×15×15 k-mesh): 2.2 min on 4 vCPUs (Intel Xeon).", "r²SCAN single point with electric field gradients on a coarser k-mesh as a check (6 atoms, 12×12×12 k-mesh): 70 s on 4 vCPUs (Intel Xeon).", "r²SCAN single point (6 atoms, 9×9×9 k-mesh): 14 s on 4 vCPUs (AMD EPYC).", "Together these used 14 vCPU-minutes."]}}